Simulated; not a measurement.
{"formula": "Ba2NiO4", "space_group": "I4/mmm", "property": "orbital make-up of the electronic states", "method": {"name": "r²SCAN+U (U = 2.4 eV on Ni), with Löwdin's projections of the states", "program": "our DFT code", "known_error": "In our tests on eleven compounds of Cr to Ni, VASP's U, which acts on other orbitals than our DFT code's, gave the d states 1 to 9 points more of the valence edge, in one made the lowest empty state another band's, and moved the d states' centre up by up to 0.4 eV and the anion's p down by up to 0.6 in the five where those were compared, while another choice of orbitals often changes a share by 10 to 60% of itself."}, "notes": ["Our DFT code projects the states on free atoms' orbitals, made orthogonal by Löwdin's method, and our own script averages over energy, so counts and shares are approximate.", "A shell's centre is the mean energy of the middle 80% of its filled states, over all its element's atoms, and its marks are the means around their 10% and 90% points. Its count includes its share of the bonds, so a formally empty shell has one too.", "What a shell has below the lowest energy that is counted, as in the 2s bands of N, O and F, is left out, so its count can be short.", "Energies are from the Fermi level, and states are counted down to −12 eV, or −17 for Ba 5p. A shell may have gaps between its marks, so its centre is a mean and needn't be a level. Weight in a distant band can pull a mark far out, and the centre too.", "The U lowers the filled states of the shell that it acts on and raises the empty ones, so these figures depend on its size.", "Densities of states are of both spins, and are converged to about 5%, except beside narrow peaks and in dips. Those at the Fermi level are averaged over about 0.1 eV, so beside a steep edge they take in its tail.", "The rest of the states lies in shells that aren't named, such as most elements' outer s, or in no orbital, as between the atoms. Most metals' empty p shells aren't projected on, so their neighbours' counts and shares take in part of that weight.", "The empty d shell of Ba is projected on for the shares, and not for the counts.", "The d shell of Ba is wide enough to take in part of the neighbours' states, so its weight at the Fermi level can be too high.", "These states are calculated without spin–orbit coupling, which would split Ba 5p.", "The remaining notes are on the crystal's structure and ground state.", "r²SCAN+U can choose the wrong magnetic order, or give one to a crystal that really has none."], "caution": "The crystal's structure or ground state is in some doubt; see the notes after the results.", "values": {"filled_shells": {"Ba 5p": {"electrons_per_atom": 5.9, "centre_eV": -10.36, "lower_mark_eV": -10.9, "upper_mark_eV": -9.1}, "Ni 3d": {"electrons_per_atom": 8.0, "centre_eV": -3.55, "lower_mark_eV": -4.8, "upper_mark_eV": -0.9}, "O 2p": {"electrons_per_atom": 5.1, "centre_eV": -1.75, "lower_mark_eV": -4.5, "upper_mark_eV": -0.4}}, "states_at_the_fermi_level_per_eV_per_atom": 0.48, "mean_states_per_eV_per_atom_in_ranges_from_the_fermi_level": {"−1.5 to 0 eV": 1.35, "−0.3 to 0 eV": 0.61, "0 to 0.3 eV": 0.27, "0 to 1.5 eV": 0.13}, "shares_at_the_fermi_level_percent": {"O 2p": 91, "Ni 3d": 3, "Ba 5d": 2, "the rest": 4}, "states_at_the_fermi_level_per_eV_per_atom_of_its_element": {"Ba 5d": 0.04, "Ni 3d": 0.092, "O 2p": 0.76}}, "structure": {"cell": {"a": 3.988, "c": 13.015}, "sites": [["Ba", "4e", 0, 0, 0.3586], ["Ni", "2a", 0, 0, 0], ["O", "4c", 0, 0.5, 0], ["O", "4e", 0, 0, 0.1478]], "relaxed_in": "r²SCAN+U (U = 2.4 eV on Ni)", "starting_structure": "a calculated one from the Alexandria database"}, "ground_state": {"method": "r²SCAN+U", "program": "our DFT code", "energy_above_hull_meV_per_atom": 64, "magnetic_order": "ferrimagnetic"}, "notes_on_the_results": {"notes": ["Within 1.5 eV of the Fermi level the density of states, per eV and atom and averaged over about 0.1 eV, is highest (1.93) at −0.75 eV. It stays above half of that from −1.48 to −0.33 eV. Within 1.5 eV of the Fermi level it is lowest (0.080) at +0.65 eV.", "The remaining notes are on the crystal's structure and ground state.", "The electrons with a U may settle in several states, and this is the lowest that a search found in this cell.", "The crystal comes out as a metal with its U, which suits insulators: a U favours moments, and an order of charges or orbitals that would open a gap can be missed."]}, "run_times": {"this_property": ["Our DFT code, r²SCAN+U single point with density of states, 2 runs (7 atoms, 9×9×9 k-mesh, 17×17×17 k-mesh for the density of states, spin-polarised): 25 to 26 s each on 16 vCPUs (AMD EPYC).", "Of these, the runs added for the analysis of the shells (methods run: r²SCAN+U) used 6.7 vCPU-minutes.", "Of these, the runs added for the analysis of the Fermi level (methods run: r²SCAN+U) used 6.9 vCPU-minutes.", "A calculation may also rest on runs that weren't added for it."]}}